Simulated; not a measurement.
{"series": "HCOOH* → HCOO* + H* on Ir(211)", "what_changes": "the layer that covers the face", "about": "These values are gathered from the members' own records, and the series may have further members that aren't given here. A pair of members is compared in the methods that have both. The methods disagree on it if two put it in opposite orders, each by more than any stated margin, and it's otherwise too close to tell if one is within that margin. Signs are counted likewise. A percentage is null where the mean size is within the margin. Agreement between methods doesn't show that they're right.", "quantities": [{"quantity": "the top above the free molecule, in eV", "methods_and_checks": ["Plane-wave PAW DFT. rev-vdW-DF2 made the structures and vibrations, from starts that learned potentials proposed, and r²SCAN+rVV10, optB88-vdW and RPBE are single points on those structures. optB88-vdW is close kin to rev-vdW-DF2, so their agreement shows little. RPBE has no dispersion, so it binds large fragments too weakly, to the slab and to each other. A star marks what is adsorbed. Energies are electronic, with no zero-point energy unless they say so. PET-MAD ran with D3 dispersion. A covered cell keeps its whole layer, and no barrier to getting through that is counted. Against 15 barriers of small molecules on Ru, Rh, Ir and NiAl, derived from measurements (three are those of functionals that match molecular beams, one of them RPBE), the mean absolute error was 0.41 eV (46% of the mean size) in rev-vdW-DF2, 0.50 (55%) in r²SCAN+rVV10, 0.35 (39%) in optB88-vdW and 0.16 (18%) in RPBE. On average rev-vdW-DF2 put the 7 from the gas 0.56 eV (77%) too low, the 5 splittings on the surface 0.29 eV (31%) too low and the 3 recombinations 0.28 eV (22%) too high. In rev-vdW-DF2, 29 differences between them of over 0.2 eV (0.87 on average) were 58% off, and 86% had the right sign. So rev-vdW-DF2 missed our pass mark (0.2 eV and 25%, with differences under 50% off and 85% right in sign). RPBE met it. Trends between faces are barely tested. No measured case had a halogen, a precursor or a large ligand, or was on Mo or a silicide. That check is of clean faces. Among spectators only two values were checked, water's binding among O on Ru and CO's barrier to burning among O on Rh (with 0.44 of a layer, against the measured 0.5), and the mean absolute error was 0.18 eV (20% of the mean size) in rev-vdW-DF2, 0.33 (37%) in r²SCAN+rVV10, 0.18 (21%) in optB88-vdW and 0.27 (30%) in RPBE. These are too few for a pass."], "members": [{"member": "none", "rev-vdW-DF2": -0.87, "r²SCAN+rVV10": -1.07, "optB88-vdW": -0.89, "RPBE": -0.27}, {"member": "(Cp)*, 3 in the cell, or 1.6 a nm² (Cp is cyclopentadienyl, C5H5)", "note": "Its own record lists doubts.", "rev-vdW-DF2": -0.92, "r²SCAN+rVV10": -1.12, "optB88-vdW": -0.94, "RPBE": -0.24}, {"member": "(EtCp)*, 3 in the cell, or 1.6 a nm² (EtCp is ethylcyclopentadienyl, C7H9)", "note": "Its own record lists doubts.", "rev-vdW-DF2": -0.98, "r²SCAN+rVV10": -1.18, "optB88-vdW": -1.01, "RPBE": -0.25}, {"member": "(MeCp)*, 3 in the cell, or 1.6 a nm² (MeCp is methylcyclopentadienyl, C6H7)", "note": "Its own record lists doubts.", "rev-vdW-DF2": -0.91, "r²SCAN+rVV10": -1.13, "optB88-vdW": -0.94, "RPBE": -0.15}, {"member": "acac*, 3 in the cell, or 1.6 a nm² (acac is acetylacetonate, C5H7O2)", "note": "Its own record lists doubts. ", "r²SCAN+rVV10": -0.87, "optB88-vdW": -0.74, "RPBE": -0.05}, {"member": "hfac*, 3 in the cell, or 1.6 a nm² (hfac is hexafluoroacetylacetonate, C5HO2F6)", "note": "Its own record lists doubts.", "rev-vdW-DF2": -1.06, "r²SCAN+rVV10": -1.28, "optB88-vdW": -1.05, "RPBE": -0.32}, {"member": "CH2CHCH2*, 2 in the cell, or 1.8 a nm²", "note": "Its own record lists doubts.", "rev-vdW-DF2": -0.82, "r²SCAN+rVV10": -1.0, "optB88-vdW": -0.86, "RPBE": -0.04}, {"member": "CO*, 10 in the cell, or 9.1 a nm²", "note": "Its own record lists doubts.", "rev-vdW-DF2": -0.13, "r²SCAN+rVV10": -0.41, "optB88-vdW": -0.18, "RPBE": 1.24}, {"member": "F*, 14 in the cell, or 12.8 a nm²", "note": "Its own record lists doubts. ", "r²SCAN+rVV10": 0.21, "optB88-vdW": 0.83, "RPBE": 2.44}]}]}